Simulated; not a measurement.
{"formula": "Y12Co6Cu", "space_group": "Im-3", "property": "relaxed structure and formation energy", "method": {"name": "r²SCAN", "program": "dft", "known_error": "On magnetic metals in our tests, it missed measured formation enthalpies by 0.08 eV per atom and volumes by 2% on average. Its competing phases and elements may have used any of our builds. Put on one zero, their energies agreed within 0.13 meV per atom in nine of ten, but about one magnetic run in fifty ended in another state."}, "notes": ["A learned potential took the relaxation's first steps, and DFT finished it. No distortion of lower symmetry was looked for, except any that an order of spins or orbitals brings, so the crystal may be unstable against one.", "The hull is built from a list of measured and predicted phases of these elements, in the same method. Most of those were relaxed by a learned potential and then loosely by DFT, which in a few left the potential's cell as it was.", "In our tests the cohesive energies of 22 transition metals missed by 0.4 eV per atom on average, and a compound carries its elements' errors in proportion.", "The states at the Fermi level are averaged over about 0.1 eV.", "The formation energy is relative to hcp Y (ferromagnetic in r²SCAN, unlike the real metal; the moments lower that metal by about 40 meV per Y atom), ferromagnetic fcc Co (lower in r²SCAN than its usual form) and fcc Cu.", "Our list of phases has no other structure of this formula, so none was compared.", "r²SCAN puts the magnetic metals Cr, Fe and Co too low in energy beside many of their compounds, so one that has been made can seem unstable, most of all where that element is among its competing phases. In our tests, the formation energies of CoSb, Co₂P, Zr₂Co, HfCo₂, FeGe, FeSi and Cr₃Si lay about 0.1 to 0.2 eV per atom above measured ones, but those of Pt's alloys with Cr or Fe (CrPt₃, FePt, FePt₃ and Fe₃Pt) lay about as far below.", "r²SCAN can give a metal moments that are too large, or that the real one lacks, and can choose the wrong order."], "structure": {"cell": {"a": 9.655}, "sites": [["Y", "24g", 0, 0.1925, 0.3003], ["Co", "12e", 0.1118, 0, 0.5], ["Cu", "2a", 0, 0, 0]], "relaxed_in": "r²SCAN", "before_relaxation": {"source": "a calculated one from the Alexandria database", "space_group": "Im-3", "cell": {"a": 9.645}, "sites": [["Y", "24g", 0, 0.1942, 0.3011], ["Co", "12e", 0.113, 0, 0.5], ["Cu", "2a", 0, 0, 0]]}}, "values": {"formation_energy_eV_per_atom": -0.036, "energy_above_hull_meV_per_atom": 63, "cohesive_energy_eV_per_atom": 4.34, "band_gap_eV": 0.0, "states_at_fermi_level_per_eV_per_atom": 0.71, "unenhanced_sommerfeld_coefficient_mJ_per_K2_per_mol_of_atoms": 1.67, "density_g_per_cm3": 5.48, "volume_Å3_per_atom": 23.69, "magnetic_order": "ferromagnetic", "kind_of_order_is_decided_in_this_method": true, "net_moment_μB_per_formula_unit": 2.55, "dimensions_of_bonding": 3, "is_polar": false, "nearest_neighbours_Å": {"Co–Co": 2.16, "Y–Co": 2.7, "Y–Cu": 3.44}, "neighbours": {"Y": "4 Co (1 at 2.70, 2 at 2.89 and 1 at 3.48 Å), 1 Cu at 3.44 Å and 8 Y (4 at 3.54 and 4 at 3.60 Å)", "Co": "1 Co at 2.16 Å and 8 Y (2 at 2.70, 4 at 2.89 and 2 at 3.48 Å)", "Cu": "12 Y at 3.44 Å [icosahedron]"}, "lowest_mixture_of_other_formulas": [{"formula": "YCo", "space_group": "R-3m", "share_of_atoms": 0.632, "formation_energy_eV_per_atom": -0.116, "structure_is_from": "the Materials Project"}, {"formula": "Y", "share_of_atoms": 0.263}, {"formula": "YCu", "space_group": "Pnma", "share_of_atoms": 0.105, "formation_energy_eV_per_atom": -0.242, "structure_is_from": "the Materials Project"}], "energy_above_that_mixture_meV_per_atom": 63}, "notes_on_the_results": {"notes": ["The relaxed crystal is itself among the listed phases, one from Alexandria."]}, "run_times": {"relaxation_and_ground_state": ["The learned potential PET-OMat, first guess at the structure, which DFT may not use (19 atoms): 10 s on 4 vCPUs (AMD EPYC).", "r²SCAN single point, 6 runs: from 9 s (19 atoms, 5×5×5 k-mesh, light settings) to 1.8 min (19 atoms, 5×5×5 k-mesh, spin-polarised, light settings) on 4 vCPUs, summing to 5.4 min.", "r²SCAN single point, 2 runs (spin-polarised): 27 s (19 atoms, 6×6×6 k-mesh) and 74 s (38 atoms, 54 k-points, light settings) on 16 vCPUs (AMD EPYC).", "r²SCAN single point (38 atoms, 108 k-points, spin-polarised): 6 s on one H100 GPU.", "r²SCAN relaxation, 2 runs (spin-polarised, 5 steps): 21 s (19 atoms, 5×5×5 k-mesh) and 1.8 min (38 atoms, 54 k-points) on 16 vCPUs (AMD EPYC).", "r²SCAN single point (19 atoms, 5×5×5 k-mesh, spin-polarised, light settings): 4.0 min on 16 vCPUs (AMD EPYC).", "r²SCAN single point (38 atoms, 54 k-points, spin-polarised, light settings): 11 min on 4 vCPUs (Intel Xeon 6975P-C).", "r²SCAN single point with band energies (19 atoms, 6×6×6 k-mesh, bands at 35 k-points, spin-polarised): 86 s on 4 vCPUs (Intel Xeon 6975P-C).", "Together these used 3.2 vCPU-hours and 6 s of an H100."]}}